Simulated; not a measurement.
{"material": "amorphous Ta₂O₅ on SiGe₃", "family": "amorphous insulators on silicon, germanium and other cubic channels", "design": {"channel": "SiGe3", "host": "Ta", "guest": null, "share": 0.2, "nitrogen": 0}, "what": "one periodic stack of amorphous Ta₂O₅ and SiGe₃(001), with two interfaces", "formula": "Ta34Ge64O101Si24", "method": "A stack is periodic, with two abrupt interfaces on SiGe₃(001), and has no native oxide, interlayer, hydrogen or fixed charge. The insulator has just enough extra anions to take the electrons of the faces' cut bonds. The channel is an unstrained, ordered cell of eight atoms, and not a random alloy. The insulator was melted and quenched between the faces by the learned potential PET-MAD, with every mass set to 25 u, under restraints that keep the channel whole, its back bonds free of anions, the anions apart and the film unpolarised. Then r²SCAN relaxed it for up to about eight steps at one k-point, with the channel's inner planes held, and lined up the two sides by the potentials at their atoms. The insulator's edges are medians over 6 cells of the glass alone, which PET-MAD quenched and r²SCAN relaxed. They are from PBE0 with 1/ε∞ of exact exchange, in one snapshot of PET-MAD's zero-point and 300 K vibrations. The channel's edges are HSE06's at r²SCAN's lattice, with the valence edge raised as spin–orbit coupling raises r²SCAN's. The code is our DFT code, but for the channel's lattice and spin–orbit shift and the glass's ε∞, which are VASP's.", "check_against_measurements": {"summary": "This method failed its check, against internal photoemission from one group on 12 channels and photoemission from seven groups on silicon. Between channels, a change in the insulator's conduction edge over the channel's valence edge was 0.68 eV off (root mean square), where 0.5 was allowed and predicting no change gives 0.70. A change of insulator was 0.69 eV off for electrons, against 0.64, and 0.87 for holes, against 0.92. Without silica, both were about twice as far off as predicting no change. Against internal photoemission, the conduction edges of insulators other than silica lay 0.5 eV too low on silicon, on average, and 0.5 eV too high on germanium. Barriers for holes were 0.7 eV too high on average, and Al₂O₃'s and HfO₂'s on silicon 0.9 to 2.3 eV too high. Nine of the alloy channels weren't compared, SiGe among them. The channel's gap, which the barrier for electrons subtracts, is unchecked, as are the density, the permittivity and the bonds.", "properties": {}}, "caveats": ["The potential feels no long-range field, and it sets where the ions near the interface end up, and so the interface's dipole. Melting eight pairs again in r²SCAN moved their mean barriers by up to 0.7 eV, and the standard errors leave that out.", "A stack has a gap if r²SCAN gives it over 0.3 eV at its one k-point. The others are averaged in, and the mean is unsound if they are the majority.", "By our own rule, a cell is partly crystallised if its cations' strongest Bragg peak is over half a perfect crystal's. Glassy ones have 0.15 to 0.4 of it, and some lie between.", "The hybrid's gaps of these glasses can miss those of real films by about 2 eV either way. Silica's is 9.9 eV against a measured 8.9 (Afanas'ev and Stesmans, 2000)."], "this_stack": {"electron_barrier_ev": 1.079, "hole_barrier_ev": 3.783, "r2scan_gap_at_one_k_point_ev": 1.004}, "mean_of_all_stacks": {"electron_barrier_ev": 1.338, "hole_barrier_ev": 3.524, "percent_with_a_gap": 100.0}, "partly_crystallised": false, "strongest_bragg_peak_of_the_cations": 0.262, "mean_atom_of_the_channel_faces": {"bonds_to_insulator_anions": 2.062, "bonds_to_insulator_cations": 0.0, "bonds_along_the_face": 0.0, "share_with_under_four_bonds": 0.0}, "largest_force_left_ev_angstrom": 0.24, "quench_ps": 13.8, "structure_from_learned_potential": {"lattice_angstrom": [[11.229, 0.0, 0.0], [0.0, 11.229, 0.0], [0.0, 0.0, 34.029]], "sites_fractional": [["Ge", 0.0276, 0.0169, 0.4154], ["Ge", 0.2166, 0.2408, 0.411], ["Ge", 0.0262, 0.5171, 0.4057], ["Ge", 0.2323, 0.7252, 0.4074], ["Ge", 0.5356, 0.0274, 0.4122], ["Ge", 0.7331, 0.25, 0.4163], ["Ge", 0.5248, 0.5121, 0.4106], ["Ge", 0.7359, 0.7244, 0.4108], ["Ge", 0.3716, 0.1243, 0.3751], ["Ge", 0.3766, 0.6152, 0.3695], ["Ge", 0.8729, 0.1225, 0.3761], ["Ge", 0.8741, 0.6208, 0.3678], ["Si", 0.129, 0.3768, 0.3653], ["Si", 0.132, 0.8817, 0.371], ["Si", 0.6305, 0.3757, 0.369], ["Si", 0.635, 0.8788, 0.3717], ["Si", 0.254, 0.0011, 0.331], ["Si", 0.2523, 0.4987, 0.328], ["Si", 0.7534, 0.0017, 0.3313], ["Si", 0.75, 0.4972, 0.3288], ["Ge", 0.9947, 0.2484, 0.3311], ["Ge", 0.002, 0.7562, 0.3309], ["Ge", 0.4971, 0.2505, 0.3318], ["Ge", 0.502, 0.7542, 0.3319], ["Ge", 0.1264, 0.1236, 0.2887], ["Ge", 0.3736, 0.3764, 0.2887], ["Ge", 0.1264, 0.6236, 0.2887], ["Ge", 0.3736, 0.8764, 0.2887], ["Ge", 0.6264, 0.1236, 0.2887], ["Ge", 0.8736, 0.3764, 0.2887], ["Ge", 0.6264, 0.6236, 0.2887], ["Ge", 0.8736, 0.8764, 0.2887], ["Ge", 0.0014, 0.9986, 0.2466], ["Ge", 0.2486, 0.2514, 0.2466], ["Ge", 0.0014, 0.4986, 0.2466], ["Ge", 0.2486, 0.7514, 0.2466], ["Ge", 0.5014, 0.9986, 0.2466], ["Ge", 0.7486, 0.2514, 0.2466], ["Ge", 0.5014, 0.4986, 0.2466], ["Ge", 0.7486, 0.7514, 0.2466], ["Ge", 0.3736, 0.1236, 0.2053], ["Ge", 0.3736, 0.6236, 0.2053], ["Ge", 0.8736, 0.1236, 0.2053], ["Ge", 0.8736, 0.6236, 0.2053], ["Si", 0.1264, 0.3764, 0.2053], ["Si", 0.1264, 0.8764, 0.2053], ["Si", 0.6264, 0.3764, 0.2053], ["Si", 0.6264, 0.8764, 0.2053], ["Si", 0.2486, 0.9986, 0.165], ["Si", 0.2486, 0.4986, 0.165], ["Si", 0.7486, 0.9986, 0.165], ["Si", 0.7486, 0.4986, 0.165], ["Ge", 0.0014, 0.2514, 0.165], ["Ge", 0.0014, 0.7514, 0.165], ["Ge", 0.5014, 0.2514, 0.165], ["Ge", 0.5014, 0.7514, 0.165], ["Ge", 0.1264, 0.1236, 0.1237], ["Ge", 0.3736, 0.3764, 0.1237], ["Ge", 0.1264, 0.6236, 0.1237], ["Ge", 0.3736, 0.8764, 0.1237], ["Ge", 0.6264, 0.1236, 0.1237], ["Ge", 0.8736, 0.3764, 0.1237], ["Ge", 0.6264, 0.6236, 0.1237], ["Ge", 0.8736, 0.8764, 0.1237], ["Ge", 0.9971, 0.0051, 0.0806], ["Ge", 0.2429, 0.2562, 0.0816], ["Ge", 0.0041, 0.5005, 0.0813], ["Ge", 0.2458, 0.7463, 0.0806], ["Ge", 0.5066, 0.9987, 0.0828], ["Ge", 0.7444, 0.25, 0.0796], ["Ge", 0.5003, 0.5044, 0.0814], ["Ge", 0.7497, 0.7469, 0.0812], ["Ge", 0.3731, 0.1223, 0.0453], ["Ge", 0.3657, 0.6135, 0.0374], ["Ge", 0.8662, 0.1217, 0.036], ["Ge", 0.8759, 0.6234, 0.0391], ["Si", 0.1395, 0.3961, 0.0397], ["Si", 0.1255, 0.8798, 0.0423], ["Si", 0.6202, 0.3823, 0.0398], ["Si", 0.6279, 0.8744, 0.0419], ["Si", 0.2702, 0.9842, 0.0063], ["Si", 0.3233, 0.4866, 0.9798], ["Si", 0.7572, 0.9694, 0.9972], ["Si", 0.7744, 0.4745, 0.0012], ["Ge", 0.9907, 0.2806, 0.0047], ["Ge", 0.9809, 0.7807, 0.9999], ["Ge", 0.4651, 0.2718, 0.0024], ["Ge", 0.4748, 0.7775, 0.0022], ["O", 0.3827, 0.263, 0.515], ["O", 0.3543, 0.9018, 0.533], ["O", 0.6496, 0.4829, 0.8251], ["O", 0.5255, 0.1917, 0.8698], ["Ta", 0.4157, 0.1469, 0.7423], ["Ta", 0.9671, 0.8441, 0.8454], ["Ta", 0.2054, 0.1996, 0.9348], ["O", 0.6094, 0.857, 0.7463], ["O", 0.3191, 0.7122, 0.6852], ["O", 0.6279, 0.1398, 0.432], ["Ta", 0.9103, 0.1141, 0.7533], ["O", 0.1163, 0.6335, 0.4266], ["Ta", 0.0046, 0.5373, 0.6289], ["Ta", 0.3445, 0.9042, 0.4764], ["Ta", 0.0177, 0.54, 0.7914], ["O", 0.7039, 0.2737, 0.8265], ["O", 0.3773, 0.1241, 0.9291], ["Ta", 0.9484, 0.7956, 0.4876], ["O", 0.9591, 0.6774, 0.8119], ["O", 0.6963, 0.0373, 0.838], ["Ta", 0.4592, 0.981, 0.6527], ["O", 0.4802, 0.4421, 0.4539], ["O", 0.3728, 0.9175, 0.6116], ["Ta", 0.655, 0.2036, 0.6663], ["Ta", 0.4797, 0.6765, 0.67], ["O", 0.6589, 0.5262, 0.5935], ["O", 0.5574, 0.2391, 0.9613], ["O", 0.9863, 0.9364, 0.4571], ["O", 0.3227, 0.3355, 0.9757], ["O", 0.7149, 0.7072, 0.7974], ["O", 0.9091, 0.1462, 0.8071], ["O", 0.1861, 0.5774, 0.8088], ["O", 0.2743, 0.8283, 0.9139], ["Ta", 0.7375, 0.5105, 0.6438], ["O", 0.8901, 0.8924, 0.7978], ["O", 0.0895, 0.159, 0.4262], ["O", 0.8174, 0.4419, 0.6952], ["O", 0.8342, 0.763, 0.8678], ["O", 0.1631, 0.3162, 0.896], ["O", 0.5312, 0.8664, 0.8211], ["O", 0.2447, 0.0037, 0.4548], ["Ta", 0.5801, 0.1132, 0.926], ["O", 0.2778, 0.0789, 0.7632], ["O", 0.2557, 0.6923, 0.5633], ["Ta", 0.4392, 0.4748, 0.7292], ["Ta", 0.0144, 0.4006, 0.8767], ["O", 0.4565, 0.5093, 0.9608], ["Ta", 0.8558, 0.45, 0.4889], ["O", 0.9183, 0.2611, 0.881], ["O", 0.7807, 0.2447, 0.7495], ["O", 0.4524, 0.6887, 0.6165], ["O", 0.805, 0.0006, 0.7356], ["O", 0.7621, 0.335, 0.4588], ["Ta", 0.5841, 0.5831, 0.9333], ["O", 0.1243, 0.8988, 0.8155], ["O", 0.5221, 0.727, 0.5436], ["O", 0.4381, 0.645, 0.81], ["O", 0.8634, 0.8804, 0.9826], ["O", 0.8789, 0.4054, 0.6246], ["O", 0.5121, 0.9753, 0.8965], ["Ta", 0.3564, 0.3956, 0.4906], ["Ta", 0.7281, 0.3709, 0.7798], ["O", 0.3812, 0.3072, 0.7383], ["O", 0.3727, 0.8961, 0.9872], ["O", 0.6335, 0.3562, 0.6507], ["O", 0.2309, 0.5688, 0.9574], ["O", 0.0606, 0.2442, 0.9595], ["O", 0.5913, 0.417, 0.7509], ["O", 0.4446, 0.4975, 0.6765], ["O", 0.0576, 0.5561, 0.7389], ["O", 0.0577, 0.7408, 0.9564], ["O", 0.9718, 0.4466, 0.4473], ["O", 0.2579, 0.3348, 0.4492], ["Ta", 0.1834, 0.932, 0.7676], ["O", 0.8204, 0.193, 0.6634], ["O", 0.5749, 0.0908, 0.6329], ["Ta", 0.3228, 0.9799, 0.8986], ["O", 0.4109, 0.4018, 0.8336], ["O", 0.503, 0.1156, 0.7885], ["O", 0.0571, 0.4, 0.8244], ["O", 0.0652, 0.4052, 0.6621], ["O", 0.3058, 0.6088, 0.8841], ["Ta", 0.1215, 0.618, 0.5283], ["O", 0.0994, 0.6363, 0.6622], ["Ta", 0.1618, 0.6806, 0.9176], ["O", 0.3518, 0.8521, 0.7634], ["O", 0.5416, 0.7307, 0.9562], ["O", 0.0537, 0.0203, 0.7481], ["O", 0.8163, 0.7497, 0.4539], ["O", 0.7176, 0.5397, 0.962], ["O", 0.5706, 0.1681, 0.711], ["O", 0.7263, 0.1497, 0.9039], ["O", 0.9109, 0.3675, 0.5276], ["Ta", 0.5292, 0.0248, 0.8371], ["O", 0.8629, 0.6251, 0.6341], ["O", 0.497, 0.6434, 0.7338], ["O", 0.2222, 0.506, 0.5078], ["O", 0.2862, 0.5388, 0.7376], ["O", 0.1772, 0.071, 0.8999], ["O", 0.4917, 0.9519, 0.4559], ["Ta", 0.5643, 0.3548, 0.854], ["O", 0.8743, 0.3805, 0.9866], ["Ta", 0.7609, 0.6255, 0.845], ["Ta", 0.8344, 0.1273, 0.8584], ["O", 0.1409, 0.7943, 0.7357], ["O", 0.5292, 0.8478, 0.6725], ["O", 0.6388, 0.643, 0.884], ["O", 0.7142, 0.5422, 0.5096], ["O", 0.3155, 0.7584, 0.4509], ["O", 0.3743, 0.0548, 0.6922], ["O", 0.202, 0.0716, 0.9769], ["O", 0.6215, 0.627, 0.4275], ["O", 0.8812, 0.8481, 0.5297], ["O", 0.4667, 0.485, 0.5323], ["Ta", 0.1781, 0.652, 0.7111], ["O", 0.5768, 0.4259, 0.9012], ["O", 0.3492, 0.0015, 0.8457], ["O", 0.8515, 0.7454, 0.7246], ["O", 0.1201, 0.7696, 0.505], ["O", 0.9634, 0.6082, 0.5052], ["O", 0.862, 0.4691, 0.7805], ["Ta", 0.7797, 0.8328, 0.759], ["O", 0.644, 0.6218, 0.6698], ["O", 0.9283, 0.9946, 0.8709], ["O", 0.0644, 0.5611, 0.5793], ["O", 0.8697, 0.5036, 0.8625], ["O", 0.0826, 0.7612, 0.8759], ["O", 0.6622, 0.0135, 0.9638], ["Ta", 0.3848, 0.7841, 0.5717], ["Ta", 0.3273, 0.5526, 0.8348], ["Ta", 0.9254, 0.3277, 0.6793], ["O", 0.9897, 0.2327, 0.7195], ["Ta", 0.4922, 0.7764, 0.7748], ["Ta", 0.5941, 0.5727, 0.5448], ["O", 0.0715, 0.5399, 0.902]]}, "structure_after_r2scan": {"lattice_angstrom": [[11.229, 0.0, 0.0], [0.0, 11.229, 0.0], [0.0, 0.0, 34.029]], "sites_fractional": [["Ge", 0.0302, 0.0118, 0.4153], ["Ge", 0.2143, 0.2372, 0.409], ["Ge", 0.0247, 0.5141, 0.4057], ["Ge", 0.2299, 0.7213, 0.4069], ["Ge", 0.5336, 0.0261, 0.4114], ["Ge", 0.7313, 0.2456, 0.4139], ["Ge", 0.5241, 0.511, 0.41], ["Ge", 0.7342, 0.7213, 0.4104], ["Ge", 0.3709, 0.1223, 0.3747], ["Ge", 0.3742, 0.6116, 0.3694], ["Ge", 0.8739, 0.1181, 0.3765], ["Ge", 0.8722, 0.6175, 0.3682], ["Si", 0.1266, 0.3751, 0.3649], ["Si", 0.1338, 0.8799, 0.3711], ["Si", 0.6301, 0.3753, 0.3687], ["Si", 0.6346, 0.8779, 0.3722], ["Si", 0.2537, 0.0002, 0.3302], ["Si", 0.2504, 0.4964, 0.3273], ["Si", 0.7527, 0.0003, 0.331], ["Si", 0.7492, 0.4962, 0.328], ["Ge", 0.9928, 0.2464, 0.3305], ["Ge", 0.0017, 0.7546, 0.3309], ["Ge", 0.4967, 0.2501, 0.3312], ["Ge", 0.5013, 0.7528, 0.3317], ["Ge", 0.1264, 0.1236, 0.2887], ["Ge", 0.3736, 0.3764, 0.2887], ["Ge", 0.1264, 0.6236, 0.2887], ["Ge", 0.3736, 0.8764, 0.2887], ["Ge", 0.6264, 0.1236, 0.2887], ["Ge", 0.8736, 0.3764, 0.2887], ["Ge", 0.6264, 0.6236, 0.2887], ["Ge", 0.8736, 0.8764, 0.2887], ["Ge", 0.0014, 0.9986, 0.2466], ["Ge", 0.2486, 0.2514, 0.2466], ["Ge", 0.0014, 0.4986, 0.2466], ["Ge", 0.2486, 0.7514, 0.2466], ["Ge", 0.5014, 0.9986, 0.2466], ["Ge", 0.7486, 0.2514, 0.2466], ["Ge", 0.5014, 0.4986, 0.2466], ["Ge", 0.7486, 0.7514, 0.2466], ["Ge", 0.3736, 0.1236, 0.2053], ["Ge", 0.3736, 0.6236, 0.2053], ["Ge", 0.8736, 0.1236, 0.2053], ["Ge", 0.8736, 0.6236, 0.2053], ["Si", 0.1264, 0.3764, 0.2053], ["Si", 0.1264, 0.8764, 0.2053], ["Si", 0.6264, 0.3764, 0.2053], ["Si", 0.6264, 0.8764, 0.2053], ["Si", 0.2486, 0.9986, 0.165], ["Si", 0.2486, 0.4986, 0.165], ["Si", 0.7486, 0.9986, 0.165], ["Si", 0.7486, 0.4986, 0.165], ["Ge", 0.0014, 0.2514, 0.165], ["Ge", 0.0014, 0.7514, 0.165], ["Ge", 0.5014, 0.2514, 0.165], ["Ge", 0.5014, 0.7514, 0.165], ["Ge", 0.1264, 0.1236, 0.1237], ["Ge", 0.3736, 0.3764, 0.1237], ["Ge", 0.1264, 0.6236, 0.1237], ["Ge", 0.3736, 0.8764, 0.1237], ["Ge", 0.6264, 0.1236, 0.1237], ["Ge", 0.8736, 0.3764, 0.1237], ["Ge", 0.6264, 0.6236, 0.1237], ["Ge", 0.8736, 0.8764, 0.1237], ["Ge", 0.9953, 0.0062, 0.0807], ["Ge", 0.2422, 0.2584, 0.0815], ["Ge", 0.0052, 0.5002, 0.0806], ["Ge", 0.245, 0.7462, 0.081], ["Ge", 0.5067, 0.9987, 0.0835], ["Ge", 0.7465, 0.2482, 0.0794], ["Ge", 0.4986, 0.507, 0.0817], ["Ge", 0.7478, 0.7481, 0.0813], ["Ge", 0.3747, 0.1231, 0.046], ["Ge", 0.3661, 0.619, 0.0372], ["Ge", 0.8703, 0.1249, 0.0336], ["Ge", 0.8731, 0.6227, 0.0388], ["Si", 0.1419, 0.3977, 0.0368], ["Si", 0.122, 0.8777, 0.0429], ["Si", 0.6208, 0.3832, 0.041], ["Si", 0.6261, 0.8768, 0.0415], ["Si", 0.2658, 0.9864, 0.0086], ["Si", 0.308, 0.4834, 0.9837], ["Si", 0.7583, 0.9709, 0.9982], ["Si", 0.7709, 0.4735, 0.0012], ["Ge", 0.9929, 0.2868, 0.0008], ["Ge", 0.9779, 0.7794, 0.0005], ["Ge", 0.4702, 0.2703, 0.0033], ["Ge", 0.47, 0.784, 0.0021], ["O", 0.3776, 0.2523, 0.5102], ["O", 0.3557, 0.8802, 0.5326], ["O", 0.6425, 0.4791, 0.8258], ["O", 0.5213, 0.1897, 0.8709], ["Ta", 0.4162, 0.1256, 0.7421], ["Ta", 0.96, 0.8393, 0.8407], ["Ta", 0.222, 0.1921, 0.9392], ["O", 0.6015, 0.8535, 0.7432], ["O", 0.3119, 0.6628, 0.6873], ["O", 0.6224, 0.1415, 0.431], ["Ta", 0.9054, 0.0813, 0.756], ["O", 0.1085, 0.6368, 0.4263], ["Ta", 0.0026, 0.5092, 0.631], ["Ta", 0.3446, 0.8978, 0.476], ["Ta", 0.9963, 0.5428, 0.7998], ["O", 0.7031, 0.2697, 0.8287], ["O", 0.3836, 0.1115, 0.9343], ["Ta", 0.948, 0.7881, 0.4872], ["O", 0.955, 0.7045, 0.8], ["O", 0.693, 0.0351, 0.8402], ["Ta", 0.4668, 0.946, 0.6547], ["O", 0.4782, 0.4419, 0.4538], ["O", 0.3801, 0.8919, 0.6123], ["Ta", 0.6688, 0.166, 0.669], ["Ta", 0.47, 0.6369, 0.6691], ["O", 0.6602, 0.4954, 0.5925], ["O", 0.5605, 0.2392, 0.9615], ["O", 0.9859, 0.9281, 0.4567], ["O", 0.3233, 0.3287, 0.9759], ["O", 0.6895, 0.705, 0.7921], ["O", 0.906, 0.1496, 0.8072], ["O", 0.1635, 0.5996, 0.8106], ["O", 0.264, 0.8124, 0.9126], ["Ta", 0.7343, 0.4706, 0.6421], ["O", 0.8803, 0.9195, 0.7912], ["O", 0.0899, 0.155, 0.4265], ["O", 0.8114, 0.4014, 0.6961], ["O", 0.8131, 0.776, 0.8577], ["O", 0.205, 0.3027, 0.8938], ["O", 0.5281, 0.8641, 0.8186], ["O", 0.2381, 0.9935, 0.4565], ["Ta", 0.5839, 0.1136, 0.9263], ["O", 0.277, 0.0555, 0.7622], ["O", 0.2533, 0.6753, 0.5636], ["Ta", 0.4349, 0.4505, 0.7344], ["Ta", 0.0541, 0.3696, 0.8843], ["O", 0.4455, 0.5078, 0.9641], ["Ta", 0.8558, 0.4422, 0.4876], ["O", 0.9274, 0.2589, 0.8803], ["O", 0.7718, 0.2127, 0.7498], ["O", 0.443, 0.6536, 0.6162], ["O", 0.7951, 0.9889, 0.7276], ["O", 0.7631, 0.332, 0.456], ["Ta", 0.5699, 0.579, 0.9351], ["O", 0.1196, 0.8916, 0.8137], ["O", 0.5285, 0.7098, 0.5462], ["O", 0.4281, 0.6474, 0.8133], ["O", 0.8612, 0.8789, 0.9828], ["O", 0.8821, 0.3748, 0.6257], ["O", 0.5151, 0.9706, 0.8979], ["Ta", 0.3521, 0.3889, 0.4884], ["Ta", 0.731, 0.3452, 0.7788], ["O", 0.3743, 0.2833, 0.7392], ["O", 0.3622, 0.8998, 0.9849], ["O", 0.6401, 0.3112, 0.6476], ["O", 0.2242, 0.5657, 0.9564], ["O", 0.0693, 0.2659, 0.953], ["O", 0.5866, 0.3933, 0.7546], ["O", 0.433, 0.4608, 0.6814], ["O", 0.0499, 0.5321, 0.746], ["O", 0.0512, 0.7372, 0.9558], ["O", 0.9777, 0.44, 0.4479], ["O", 0.2557, 0.3385, 0.4456], ["Ta", 0.1814, 0.912, 0.7652], ["O", 0.8349, 0.1595, 0.6638], ["O", 0.595, 0.045, 0.6382], ["Ta", 0.3277, 0.9652, 0.9021], ["O", 0.4017, 0.3996, 0.8292], ["O", 0.4976, 0.1067, 0.79], ["O", 0.0684, 0.4075, 0.8317], ["O", 0.0667, 0.3749, 0.6637], ["O", 0.2852, 0.5928, 0.8809], ["Ta", 0.116, 0.6038, 0.5298], ["O", 0.0896, 0.6041, 0.6679], ["Ta", 0.1499, 0.6718, 0.9171], ["O", 0.3508, 0.8308, 0.7616], ["O", 0.5311, 0.7298, 0.9559], ["O", 0.0527, 0.9958, 0.744], ["O", 0.8179, 0.738, 0.4537], ["O", 0.7053, 0.5358, 0.9627], ["O", 0.5688, 0.1472, 0.7122], ["O", 0.7298, 0.1559, 0.9046], ["O", 0.9067, 0.3569, 0.5261], ["Ta", 0.5266, 0.0163, 0.8382], ["O", 0.8577, 0.5912, 0.637], ["O", 0.4969, 0.6201, 0.7357], ["O", 0.2162, 0.4936, 0.508], ["O", 0.2861, 0.5168, 0.7492], ["O", 0.1869, 0.061, 0.9055], ["O", 0.4895, 0.9509, 0.4554], ["Ta", 0.551, 0.3537, 0.8525], ["O", 0.8706, 0.3823, 0.9845], ["Ta", 0.7314, 0.6311, 0.8414], ["Ta", 0.8328, 0.1283, 0.8581], ["O", 0.1398, 0.7694, 0.7351], ["O", 0.522, 0.8047, 0.6738], ["O", 0.6299, 0.6408, 0.8861], ["O", 0.7108, 0.5305, 0.5084], ["O", 0.3158, 0.7532, 0.4502], ["O", 0.3803, 0.0237, 0.693], ["O", 0.1913, 0.0831, 0.9822], ["O", 0.6143, 0.6307, 0.4272], ["O", 0.8792, 0.8416, 0.5288], ["O", 0.4615, 0.4715, 0.5321], ["Ta", 0.1686, 0.6183, 0.717], ["O", 0.5534, 0.4276, 0.8995], ["O", 0.3479, 0.9933, 0.8494], ["O", 0.839, 0.7386, 0.7207], ["O", 0.1167, 0.7553, 0.5066], ["O", 0.9586, 0.5979, 0.5062], ["O", 0.8628, 0.4423, 0.7786], ["Ta", 0.7721, 0.8301, 0.7547], ["O", 0.6321, 0.5721, 0.6693], ["O", 0.9257, 0.9924, 0.8674], ["O", 0.0613, 0.5446, 0.5817], ["O", 0.8708, 0.543, 0.8456], ["O", 0.0572, 0.7502, 0.8753], ["O", 0.6654, 0.0143, 0.9636], ["Ta", 0.3848, 0.7645, 0.5712], ["Ta", 0.3084, 0.5495, 0.8302], ["Ta", 0.9294, 0.2949, 0.6821], ["O", 0.9862, 0.207, 0.7249], ["Ta", 0.4943, 0.7602, 0.7729], ["Ta", 0.593, 0.5525, 0.5447], ["O", 0.0546, 0.5224, 0.9054]]}, "definitions": "The barrier for holes is the channel's valence edge less the insulator's, and that for electrons is the insulator's conduction edge less the channel's. By our own rule, the glass's valence edge passes over one filled level for every 20 anions, which in oxides usually puts it 0.2 to 0.7 eV under the highest, and with nitrogen can put it further. Its conduction edge passes over up to as many empty levels that are spread over fewer than ten atoms.", "run_times": ["r²SCAN and HSE06 on the channel's crystal in our DFT code (8 atoms): 227 s on 16 vCPUs (AMD EPYC).", "melt, quench and vibrations of the glass with PET-MAD, 6 runs (98 atoms): 900 to 1,981 s each on 4 vCPUs (AMD EPYC, Intel Xeon).", "r²SCAN relaxation of the glass in our DFT code, 6 runs (98 atoms): 135 to 507 s each on 16 vCPUs (AMD EPYC, Intel Xeon).", "levels of the glass in our DFT code, once with HSE06 and twice with dielectric-dependent PBE0, 6 runs (98 atoms): 205 to 414 s each on 16 vCPUs (AMD EPYC).", "melt and quench of the insulator on the channel with PET-MAD, 10 runs (223 atoms): 582 to 1,497 s each on 16 vCPUs (AMD EPYC, Intel Xeon).", "r²SCAN relaxation of the stack in our DFT code, 10 runs (223 atoms): 195 to 1,107 s each on 16 vCPUs (AMD EPYC, Intel Xeon)."]}